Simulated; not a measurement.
{"formula": "CeO2", "space_group": "Fm-3m", "property": "surface energy and band edges", "of": {"face": "(1 1 0)", "termination": "half a plane of CeO2, with CeO2 at 1.92 Å beneath it as cut"}, "method": {"name": "r²SCAN on a slab, with HSE06 for the band edges that are marked so", "program": "dft", "known_error": "In our tests on ten faces, ionisation energies were on average 0.4 eV off in HSE06 and 0.8 in r²SCAN, and up to 1.1 and 1.7 too low (MgO), and seven faces' affinities 0.3 and 0.4 eV off on average, and up to 0.9 and 1.2; the surface energy is untested."}, "notes": ["The band edges are the crystal's own, and leave out the face's states in the gap.", "The cut leaves half of one plane on each side, and a face that ends in a whole plane can have very different values.", "The cut breaks 19.1 Ce–O (2.35 Å) bonds per nm², for the two new faces together.", "The slab is bare and stoichiometric. A learned potential (PET-OMat) chose its cut and starting positions, from which r²SCAN relaxed it, with its middle held. A reconstruction may have been missed.", "The remaining notes are on the crystal's structure and ground state.", "The gap in r²SCAN is typically 20 to 30% too narrow, by our tests."], "values": {"surface_energy_J_per_m2": 1.1, "ionisation_energy_eV": 5.9, "electron_affinity_eV": 3.7, "ionisation_energy_hse06_eV": 6.55, "electron_affinity_hse06_eV": 3.02, "gap_at_face_eV": 2.06, "filled_surface_states_above_valence_top_eV": 0.14, "tensile_surface_stress_averaged_over_directions_N_per_m": 1.9, "outer_atoms_move_out_from_slab_middle_A": {"O": -0.1, "Ce": -0.24}}, "measured": ["Measured on CeO2 (Fm-3m): electron affinity 4 eV (from conduction band minimum versus vacuum).", "Measured on CeO2 (Fm-3m): ionisation energy 7.55 eV (film, (111) face, photoelectron spectroscopy).", "Measured on CeO2 (Fm-3m): ionisation energy 7.7 eV (film, (111) face, photoelectron spectroscopy).", "Measured on CeO2 (Fm-3m): ionisation energy 7.6 eV (film, (100) face, photoelectron spectroscopy).", "Measured on CeO2 (Fm-3m): mean surface energy 0.86 J/m² (surface enthalpy, hydrated surface, averaged over facets, calorimetry on nanoparticles).", "Measured on CeO2 (Fm-3m): mean surface energy 1.16 J/m² (surface enthalpy, anhydrous surface, averaged over facets, calorimetry on nanoparticles)."], "structure": {"cell": {"a": 5.438}, "sites": [["Ce", "4a", 0, 0, 0], ["O", "8c", 0.25, 0.25, 0.25]], "relaxed_in": "r²SCAN", "starting_structure": "a measured one from the Crystallography Open Database", "slab": {"atoms": 66, "thickness_A": 21.1, "surface_cell": {"a": 3.84, "b": 10.88, "gamma": 90.0}}}, "ground_state": {"method": "r²SCAN", "program": "dft", "energy_above_hull_meV_per_atom": 0, "magnetic_order": "none"}, "notes_on_the_results": {"notes": ["Another cut of this face gives 1.23 J/m²."]}, "run_times": {"this_property": ["The learned potential PET-OMat, first guess at the structure, which DFT may not use (3 atoms): 9 s on 4 vCPUs (AMD EPYC).", "The learned potential PET-OMat, screening and relaxations of candidate slabs, 3 runs (at most 128 atoms): from 30 s (1 face) to 53 s (7 faces) on 16 vCPUs, summing to 1.9 min.", "r²SCAN relaxation in a fixed cell (15 atoms, 25 k-points, cell with vacuum, 3 steps): 16 s on 4 vCPUs (AMD EPYC).", "r²SCAN relaxation in a fixed cell, 7 runs (cell with vacuum): from 8 s (21 atoms, 25 k-points, 2 steps) to 7.9 min (66 atoms, 10 k-points, 6 steps) on 16 vCPUs, summing to 14 min.", "r²SCAN single point, 13 runs: from 3 s (3 atoms, 288 k-points) to 2.3 min (48 atoms, 8 k-points, cell with vacuum) on 4 vCPUs (AMD EPYC), summing to 8.2 min.", "r²SCAN single point, 3 runs (cell with vacuum): from 1.8 min (48 atoms, 12 k-points) to 3.6 min (66 atoms, 12 k-points) on 16 vCPUs, summing to 7.8 min.", "r²SCAN single point with band energies, 2 runs: 1 s (3 atoms, 6×6×6 k-mesh, bands at 1 k-point) and 22 s (21 atoms, 36 k-points, bands at 16 k-points, cell with vacuum) on 4 vCPUs (AMD EPYC).", "r²SCAN single point with band energies, 3 runs (cell with vacuum): from 53 s (33 atoms, 24 k-points, bands at 33 k-points) to 5.5 min (66 atoms, 12 k-points, bands at 21 k-points) on 16 vCPUs, summing to 8.4 min.", "HSE06 single point with band energies (3 atoms, 6×6×6 k-mesh, bands at 4 k-points): 8 s on 16 vCPUs (Intel Xeon).", "HSE06 single point, 4 runs (cell with vacuum): from 31 s (15 atoms, 16 k-points) to 29 min (48 atoms, 8 k-points) on 16 vCPUs, summing to 41 min.", "Together these used 20 vCPU-hours.", "These runs were for 4 cuts of its faces together."]}}